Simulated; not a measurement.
{"formula": "HgZnS2", "space_group": "P3m1", "property": "effective masses", "method": {"name": "r²SCAN without spin–orbit coupling or phonons, as the bare bands' conductivity masses, averaged over each edge's carriers at 300 K", "program": "The DFT code and BoltzTraP2 26.3.1"}, "notes": ["A carrier's mass is the harmonic mean over directions.", "The distance to the next band is the least at one k-point, among the states within 0.1 eV of the edge.", "Spin–orbit coupling splits a degenerate valence top, and can make the holes' density-of-states mass lighter."], "caution": "Some of these results are doubtful; see the notes after them.", "values": {"electron_mass_mₑ": 0.12, "electron_density_of_states_mass_mₑ": 0.11, "effective_density_of_conduction_states_at_300_K_per_cm3": 9.7e+17, "conduction_bottom_at": "Γ", "distance_to_the_next_conduction_band_eV": 1.87, "hole_mass_mₑ": 1.1, "hole_masses_by_direction_mₑ": {"in the ab plane": 0.92, "along c": 1.8}, "hole_density_of_states_mass_mₑ": 1.8, "effective_density_of_valence_states_at_300_K_per_cm3": 5.9e+19, "valence_top_at": "Γ", "distance_to_the_next_valence_band_eV": 0.0}, "structure": {"cell": {"a": 3.967, "c": 6.634}, "sites": [["Hg", "1a", 0, 0, 0], ["Zn", "1b", "1/3", "2/3", 0.486], ["S", "1a", 0, 0, 0.3799], ["S", "1b", "1/3", "2/3", 0.8355]], "relaxed_in": "r²SCAN", "starting_structure": "a calculated one from the Open Quantum Materials Database"}, "ground_state": {"method": "r²SCAN", "program": "dft", "energy_above_hull_meV_per_atom": 56, "magnetic_order": "none"}, "notes_on_the_results": {"notes": ["Two bands meet at the valence top, to within 5 meV.", "The gap of these bands, 0.82 eV, is well under HSE06's with spin–orbit coupling, 1.42, so a light band's mass is probably too light.", "The remaining notes are on the crystal's structure and ground state.", "Another structure of this formula, one built by analogy in space group P-4m2, lies 22 meV per atom below the crystal.", "Without spin–orbit coupling, a narrow gap in r²SCAN of a compound of Sb, Te, Hg or Tl can be too wide as well as too narrow."], "on_the_method": {"known_error": "These bands' gap is far from HSE06's, which our tests don't cover, and a light band's mass can then be off by a factor of two or more."}}, "run_times": {"this_property": ["r²SCAN single point with band energies, 6 runs (4 atoms, 288 k-points): from 8 s (bands at 75 k-points) to 12 s (bands at 320 k-points) on 4 vCPUs (AMD EPYC), summing to 57 s.", "BoltzTraP2, band interpolation and Boltzmann transport (4 atoms, 4 bands, 266 irreducible k-points): 40 s on 4 vCPUs (AMD EPYC).", "Together these used 6.5 vCPU-minutes."]}}